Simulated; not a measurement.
{"fragment": "SiF3CH3", "formula": "SiCH3F3", "face": "MnP-type RhSi(011)", "about": "Part of a network of reactions for the thermal atomic layer deposition of RhSi on itself. The slab was cut from the crystal at rev-vdW-DF2's lattice (a = 5.570, b = 3.107, c = 6.393 Å), and is 7.0 Å thick, with its lowest 50% of atoms held and Si outermost. In rev-vdW-DF2 it had the lowest surface energy of 38 endings of 9 low-index faces that aren't polar, each in its smallest cell, at chemical potentials midway between those of the film's equilibria with its two neighbouring solids. In rev-vdW-DF2's tests of this slab with Cl, CO and an adatom, a finer k-mesh than the energies' moved an energy of adsorption by up to 0.02 eV (1.2%), and more held layers by 0.05 eV (3.8%), where the percentages are of those energies' mean size. The film is taken to be this form of the crystal, though it may grow in another, or be amorphous.", "method": "Plane-wave PAW DFT. rev-vdW-DF2 made the structures and vibrations, from starts that learned potentials proposed, and r²SCAN+rVV10, optB88-vdW and RPBE are single points on those structures. optB88-vdW is close kin to rev-vdW-DF2, so their agreement shows little, and RPBE has no dispersion, so it binds large fragments too weakly. A star marks what is adsorbed. Each fragment is alone in its cell on a clean face, where a film that grows is crowded and rough. Energies are electronic, with no zero-point energy unless they say so. The slab is Rh48Si48, with its lowest 48 atoms held, in a cell of 1.58 nm² by 25 Å, with a dipole correction. Its k-mesh is 2×2 shifted for structures and 2×2 shifted for energies, which are extrapolated from a Gaussian smearing of 0.2 eV. Each energy had a search for lower electronic states. rev-vdW-DF2's also tested for a magnet, and the other methods have spin only where it found one. Free molecules and solids were relaxed in rev-vdW-DF2 too, in cells and meshes of their own, and each method has one cutoff for them and the slab. Atoms count as bonded within 1.22 times the sum of their covalent radii plus 0.1 Å, and hollows of different stacking aren't told apart. Wavenumbers are with the slab held still, so by the reduced mass the stretch of a bond to one of its atoms is too low, by up to about half where that atom is much the lighter.", "search": "The learned potential PET-MAD relaxed 112 starts, which were made by bringing the free molecule down onto the face, so a form that lies behind a barrier isn't among them. It then tried 96 changes to the lowest. Another learned potential relaxed 144 more starts. DFT relaxed 5 of the proposed structures.", "known_errors": ["Against 9 binding energies of H, O and small molecules on Ru, Rh and Ir, derived from measurements, the mean absolute error was 0.33 eV (29% of the mean size) in rev-vdW-DF2, 0.49 (43%) in r²SCAN+rVV10, 0.33 (29%) in optB88-vdW and 0.29 (25%) in RPBE. In rev-vdW-DF2, all of them were too strong. RPBE's error is mostly that of NH₃ and two alkanes, which it binds too weakly or not at all. In rev-vdW-DF2, 7 differences between them of over 0.2 eV (0.61 on average) were 25% off, and 100% had the right sign. So rev-vdW-DF2 missed our pass mark (0.2 eV and 25%, with differences under 50% off and 85% right in sign). Trends between faces are barely tested. No measured case had a halogen, a precursor or a large ligand, or was on Mo or a compound.", "A random 75 early fragments were searched again, about three times as hard and from another seed. In rev-vdW-DF2 that found a state over 0.1 eV lower (3% of a mean formation energy) in 6 of them, by at most 0.8 eV. The larger ones among them had had about 50 to 65 starts on PET-MAD, where later ones have 112."], "adsorption_energy_eV": {"reaction": "SiF3CH3(g) → SiF3CH3*", "rev-vdW-DF2": -0.32, "r²SCAN+rVV10": -0.39, "optB88-vdW": -0.41, "RPBE": 0.13, "range": "0.54 eV, 173% of their mean size (0.09 eV without RPBE)", "signs": "differ, but only by RPBE's"}, "formation_energy_eV": {"reaction": "CH4(g) + SiH4(g) + 3 HF(g) → SiF3CH3* + 4 H2(g)", "rev-vdW-DF2": -4.19, "r²SCAN+rVV10": -4.5, "optB88-vdW": -4.44, "RPBE": -3.24, "range": "1.26 eV, 31% of their mean size (0.31 eV without RPBE)", "signs": "agree"}, "desorption": {"about": "Whole, by detailed balance with an ideal gas, assuming that every collision sticks with no barrier, on 15 sites a nm². It may react sooner. The adsorbate's atoms vibrate harmonically on a rigid slab, with imaginary modes and those under 50 cm⁻¹ raised to that, which understates the entropy of what is loosely bound.", "°C": [200, 300, 400], "rev-vdW-DF2_zero_point_change_on_adsorbing_eV": 0.01, "free_energy_of_adsorption_at_10_Pa_eV": {"rev-vdW-DF2": [0.81, 1.03, 1.25], "r²SCAN+rVV10": [0.75, 0.97, 1.19], "optB88-vdW": [0.72, 0.94, 1.16]}, "log10_rate_constant_per_s": {"rev-vdW-DF2": [12.5, 12.9, 13.2], "r²SCAN+rVV10": [11.8, 12.4, 12.7], "optB88-vdW": [11.5, 12.1, 12.5], "range": [1.0, 0.8, 0.7]}, "unbound_at_this_structure_or_too_weakly_bound_for_a_rate_in": ["RPBE"]}, "in_rev-vdW-DF2": {"bonded": "no bond to the slab", "bonds_to_the_slab_Å": "none, and the nearest contact is 2.89 Å", "own_bonds_Å": {"C1–H2": 1.1, "C1–H3": 1.1, "C1–H4": 1.1, "C1–Si5": 1.83, "Si5–F6": 1.59, "Si5–F7": 1.6, "Si5–F8": 1.59}, "bader_charge_e": -0.06, "bader_charges_e": {"C1": -0.79, "H2": 0.04, "H3": 0.04, "H4": 0.04, "Si5": 3.17, "F6": -0.86, "F7": -0.86, "F8": -0.84}, "work_function_eV": {"clean": 4.84, "with_it": 4.86}, "largest_move_of_a_slab_atom_Å": 0.01, "wavenumbers_cm-1": "20i 14 30 36 43 49 154 209 212 305 314 363 667 768 769 858 914 936 1257 1392 1397 2928 3007 3034", "structure_Å": "C1 0.00 0.00 3.12; H2 0.42 -0.90 3.58; H3 -1.01 0.15 3.51; H4 -0.07 -0.17 2.03; Si5 1.06 1.46 3.45; F6 0.47 2.80 2.82; F7 2.53 1.27 2.85; F8 1.24 1.73 5.01"}, "run_times": ["a search for a fragment's poses with the learned potential PET-MAD (104 atoms): 955 s on 16 vCPUs (Intel Xeon).", "relaxations with a learned potential, and not DFT (104 atoms): 13 s on one shared H100.", "rev-vdW-DF2 relaxation of a slab, 6 runs (96 to 104 atoms): 34 to 1,161 s each on 16 vCPUs (AMD EPYC, Intel Xeon).", "rev-vdW-DF2 single point on a slab, with a search for lower electronic states, 3 runs (96 to 104 atoms): 30 to 260 s each on 16 vCPUs (AMD EPYC).", "r²SCAN+rVV10 single point on a slab, with a search for lower electronic states, 2 runs (96 to 104 atoms): 138 to 151 s each on 16 vCPUs (AMD EPYC).", "optB88-vdW single point on a slab, with a search for lower electronic states, 2 runs (96 to 104 atoms): 26 to 112 s each on 16 vCPUs (AMD EPYC, Intel Xeon).", "RPBE single point on a slab, with a search for lower electronic states, 2 runs (96 to 104 atoms): 19 to 27 s each on 16 vCPUs (AMD EPYC).", "rev-vdW-DF2 force constants of an adsorbate by finite differences in the DFT code, 2 runs (104 atoms): 1,290 to 1,925 s each on 16 vCPUs (Intel Xeon)."]}